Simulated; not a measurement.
{"formula": "HoCrO4Br", "space_group": "C2/m", "property": "effective masses", "method": {"name": "r²SCAN without spin–orbit coupling or phonons, as the bare bands' conductivity masses, averaged over each edge's carriers at 300 K", "program": "Our DFT code and BoltzTraP2 26.3.1"}, "notes": ["A carrier's mass is the harmonic mean over directions.", "The distance to the next band is the least at one k-point, among the states within 0.1 eV of the edge.", "Real 4f levels, which are left out, can lie within the gap, and then take the place of a band edge.", "Values are capped at 50 mₑ. A heavier mass is only rough, and the interpolation's noise can make it far too light.", "Coordinates of k are in the reciprocal axes of the conventional cell.", "The remaining notes are on the crystal's structure and ground state.", "Ho is calculated as trivalent, with its 4f electrons held in the core, so their moment and levels are left out. Its PAW file is pslibrary's, regenerated with an added f projector that was set by agreement with VASP."], "caution": "Some of these results are doubtful; see the notes after them.", "structure": {"cell": {"a": 10.083, "b": 7.032, "c": 6.644, "beta": 104.86}, "sites": [["Ho", "4i", 0.2348, 0, 0.1219], ["Cr", "4i", 0.3621, 0, 0.7327], ["Br", "4i", 0.0173, 0, 0.7539], ["O", "4i", 0.2916, 0, 0.4851], ["O", "4i", 0.4726, 0, 0.227], ["O", "8j", 0.1884, 0.3163, 0.1456]], "relaxed_in": "r²SCAN", "starting_structure": "a calculated one, made by putting other elements into a structure from the Materials Project or the Crystallography Open Database and relaxing it with the learned potential PET-OMat"}, "values": {"electron_mass_mₑ": 4.9, "electron_masses_by_direction_mₑ": {"at 19° from c": 2.9, "at 19° from the normal to the bc plane": 6.2, "along b": 9.5}, "electron_density_of_states_mass_mₑ": 8.6, "effective_density_of_conduction_states_at_300_K_per_cm3": 6.3e+20, "conduction_bottom_at": "near k = (0, 0.2, 0.5)", "distance_to_the_next_conduction_band_eV": 0.01, "hole_mass_mₑ": 0.94, "hole_masses_by_direction_mₑ": {"along c": 0.31, "normal to the bc plane": "over 50", "along b": "over 50"}, "hole_density_of_states_mass_mₑ": 6.7, "effective_density_of_valence_states_at_300_K_per_cm3": 4.4e+20, "valence_top_at": "near k = (0, 0.53, 0)", "distance_to_the_next_valence_band_eV": 0.74}, "ground_state": {"method": "r²SCAN", "program": "our DFT code", "energy_above_hull_meV_per_atom": 7, "magnetic_order_without_4f_moments": "none"}, "notes_on_the_results": {"notes": ["Holes, whose edge lies at a point near k = (0, 0.53, 0): 0.31 mₑ along c, 88 normal to the bc plane and 92 along b, with a harmonic mean of 0.94. Their density-of-states mass, with all bands and valleys, is 6.71 mₑ. At the edge's own wavevector, the next band lies 1.03 eV lower. Among the states within 0.1 eV of the edge, that vertical distance falls to about 0.74 eV.", "HSE06 puts the conduction bottom at zone-boundary point k = (0, 0, 0.5), so the electrons' masses may differ from these.", "The gap of these bands, 0.60 eV, is well under HSE06's, 1.25, but HSE06 can overstate the gaps of such compounds, so either may be the nearer.", "The remaining notes are on the crystal's structure and ground state.", "At its size, the gap in r²SCAN is typically 20 to 40% too narrow, by our tests, and can be under half the real one."], "on_the_method": {"known_error": "We have no test on bands as narrow as its electrons', whose masses depend strongly on the functional, and whose real carriers often hop as small polarons."}}, "run_times": {"this_property": ["Our DFT code, r²SCAN single point with band energies, 5 runs (14 atoms, 100 k-points): from 14 s (bands at 72 k-points) to 24 s (bands at 320 k-points) on 16 vCPUs (Intel Xeon), summing to 91 s.", "Our DFT code, r²SCAN single point with band energies (14 atoms, 100 k-points, bands at 2 k-points): 35 s on 4 vCPUs (Intel Xeon).", "BoltzTraP2, band interpolation and Boltzmann transport (14 atoms, 5 bands, 601 irreducible k-points): 5 s on 4 vCPUs (AMD EPYC).", "Together these used 27 vCPU-minutes."]}}